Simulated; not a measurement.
{"series": "Loss of iBu from MH3(iBu) as a radical, in the gas", "what_changes": "the central atom, M", "about": "These values are gathered from the members' own records, and the series may have further members that aren't given here. A pair of members is compared in the methods that have both. The methods disagree on it if two put it in opposite orders, each by more than any stated margin, and it's otherwise too close to tell if one is within that margin. Signs are counted likewise. A percentage is null where the mean size is within the margin. Agreement between methods doesn't show that they're right.", "quantities": [{"quantity": "the reaction's enthalpy at 298 K, in kJ/mol", "methods_and_checks": ["Single points, in Gaussian bases, on PBE0-D3(BJ) structures, with shared vibrational and spin–orbit terms. CCSD(T) is in a triple-zeta basis, with MP2's correction to quadruple zeta. A member may never have been made. The check that follows covers only the members that are marked as within it. On 36 measured main-group bond enthalpies (nearly all to H, halogens or alkyls, and none of them to Ga or In), ωB97M-V is off by a mean of 10 kJ/mol (3.1%), and passes the marks that were set beforehand."], "members": [{"member": "SiH3(iBu)", "note": "It's within the check.", "ωB97M-V": 361.0, "PBE0-D3(BJ)": 341.1, "r²SCAN-D4": 323.3, "ωB97M(2)": 361.7, "CCSD(T)": 353.4}, {"member": "GeH3(iBu)", "note": "It's within the check.", "ωB97M-V": 311.7, "PBE0-D3(BJ)": 303.7, "r²SCAN-D4": 286.6, "ωB97M(2)": 320.7, "CCSD(T)": 317.4}, {"member": "SnH3(iBu)", "note": "It's within the check.", "ωB97M-V": 273.6, "PBE0-D3(BJ)": 264.0, "r²SCAN-D4": 246.1, "ωB97M(2)": 280.3, "CCSD(T)": 277.7}], "agreement": {"margin": 4.0, "all methods": {"on_each_member's_sign": {"agree": 3, "disagree": 0}, "on_each_pair's_order": {"agree": 3, "disagree": 0}}, "PBE0-D3(BJ) against ωB97M-V": {"on_each_member's_sign": {"agree": 3, "disagree": 0}, "on_each_pair's_order": {"agree": 3, "disagree": 0}, "mean_difference": -12.5, "mean_absolute_difference_as_percent_of_the_mean_size": 4.0, "mean_absolute_difference_in_changes_between_members_as_percent_of_their_mean_size": 13.6}, "r²SCAN-D4 against ωB97M-V": {"on_each_member's_sign": {"agree": 3, "disagree": 0}, "on_each_pair's_order": {"agree": 3, "disagree": 0}, "mean_difference": -30.1, "mean_absolute_difference_as_percent_of_the_mean_size": 9.5, "mean_absolute_difference_in_changes_between_members_as_percent_of_their_mean_size": 14.4}, "ωB97M(2) against ωB97M-V": {"on_each_member's_sign": {"agree": 3, "disagree": 0}, "on_each_pair's_order": {"agree": 3, "disagree": 0}, "mean_difference": 5.47, "mean_absolute_difference_as_percent_of_the_mean_size": 1.7, "mean_absolute_difference_in_changes_between_members_as_percent_of_their_mean_size": 9.5}, "CCSD(T) against ωB97M-V": {"on_each_member's_sign": {"agree": 3, "disagree": 0}, "on_each_pair's_order": {"agree": 3, "disagree": 0}, "mean_difference": 0.733, "mean_absolute_difference_as_percent_of_the_mean_size": 1.8, "mean_absolute_difference_in_changes_between_members_as_percent_of_their_mean_size": 15.2}}}, {"quantity": "the length of the bond that breaks, in Å", "methods_and_checks": ["Relaxed in PBE0-D3(BJ), in the DFT code. On 33 measured gas-phase bond lengths, PBE0-D3(BJ) is off by a mean of 0.009 Å (0.5%), and passes the marks that were set beforehand."], "members": [{"member": "SiH3(iBu)", "PBE0-D3(BJ)": 1.878}, {"member": "GeH3(iBu)", "PBE0-D3(BJ)": 1.955}, {"member": "SnH3(iBu)", "PBE0-D3(BJ)": 2.154}]}]}